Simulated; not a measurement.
{"formula": "Pt", "space_group": "P6_3/mmc", "property": "plasma frequency and Fermi velocity", "method": {"name": "r²SCAN", "program": "The DFT code and BoltzTraP2 26.3.1", "known_error": "In our tests on 28 metals, its plasma frequencies missed the measured ones by 13% in the median and were mostly too high, most of all in the magnets Fe and FeSn, at 1.7 and 2.6 times the measured."}, "notes": ["BoltzTraP2 interpolated the bands from 1664 irreducible k-points. The sums over the Fermi surface are at 300 K, without spin–orbit coupling. The plasma frequency is Drude's, unscreened. All electrons are taken to have one mean free path λ, which isn't calculated. Correlations that make electrons heavier are left out."], "caution": "The crystal's structure or ground state is in some doubt; see the notes after the results.", "values": {"plasma_frequency_eV": 7.01, "rms_fermi_velocity_1e5_m_per_s": 4.04, "resistivity_times_mean_free_path_1e-16_ohm_m2": 4.67, "lowest_plasma_frequency_eV": 4.84, "highest_plasma_frequency_eV": 7.87, "resistivity_times_mean_free_path_along_best_axis_1e-16_ohm_m2": 3.76, "resistivity_times_mean_free_path_along_worst_axis_1e-16_ohm_m2": 9.12}, "measured": ["Measured on Pt (Fm-3m): plasma energy 5.15 eV (Drude fit by eye to infrared optical constants).", "Measured on Pt (fcc, Fm-3m): plasma energy 5.15 eV (optical).", "Measured on Pt (Fm-3m): plasma energy 6.6 eV (300 K, infrared Drude fit)."], "structure": {"cell": {"a": 2.759, "c": 9.31}, "sites": [["Pt", "2a", 0, 0, 0], ["Pt", "2c", "1/3", "2/3", 0.25]], "relaxed_in": "r²SCAN", "starting_structure": "a calculated one from the Alexandria database"}, "ground_state": {"method": "r²SCAN", "program": "dft", "energy_above_hull_meV_per_atom": 35, "magnetic_order": "none"}, "notes_on_the_results": {"notes": ["The plasma frequency is 7.87 eV in the ab plane and 4.84 along c, with a root mean square of 7.01. On their own k-mesh, these sums have 1.77 states per eV and atom at the Fermi level.", "The resistivity times λ is 3.76 × 10⁻¹⁶ Ω m² in the ab plane and 9.12 along c, with a harmonic mean of 4.67.", "The remaining notes are on the crystal's structure and ground state.", "Another structure of this formula, a measured one (COD 4334349) in space group Fm-3m, lies 33 meV per atom below the crystal."]}, "run_times": {"this_property": ["r²SCAN single point with band energies, 8 runs (4 atoms, 980 k-points): from 9 s (bands at 99 k-points) to 17 s (bands at 832 k-points) on 4 vCPUs (AMD EPYC), summing to 1.7 min.", "BoltzTraP2, band interpolation and Boltzmann transport, 4 runs (4 atoms, 11 bands): from 21 s (99 irreducible k-points) to 56 s (1,664 irreducible k-points) on 4 vCPUs (AMD EPYC), summing to 2.1 min.", "Together these used 15 vCPU-minutes."]}}